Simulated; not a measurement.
{"material": "amorphous Hf₆₇Si₂₇Al₆ oxide", "family": "amorphous high-κ oxides", "design": {"base": "Hf", "second": "Si", "second_percent": 27, "third": "Al", "third_percent": 6, "fourth": null, "fourth_percent": 0, "nitrogen": 0}, "nominal_atomic_percent": {"Al": 2.02, "Hf": 22.56, "O": 66.33, "Si": 9.09}, "method": "The learned potential PET-MAD-S 1.6 cooled 6 melts of about 99 atoms (starting temperature 4100 to 4400 K) at 91 to 98 K/ps, with its pressure corrected to DFT's, to 45% of their starting temperature, and then to 300 K in a few ps. r²SCAN+rVV10 then relaxed each glass's atoms and volume at 0 K. Springs kept the hot anions from pairing. So fast a quench leaves more disorder than a real glass has, and the composition may really crystallise or unmix. VASP then calculated the cells in r²SCAN+rVV10 at one k-point, without spin. A cell counts as relaxed if no force is over 0.15 eV/Å. A learned potential proposes how the ions follow a strain or a field, and directions in which it slides are pinned. That can leave one cell's modulus a fifth too high. The moduli are Voigt's averages, an upper bound. Neighbours are counted within 1.32 times the cation's usual distance to its three nearest anions, and their means are over the cations. The mean bond length averages each kind of bond's median. The formation energy is from the elements' crystals and molecules, whose runs had their own cutoff and k-meshes, with no correction. The electrons' responses are plain r²SCAN's. The spectrum is of independent electrons on a finer mesh, with the empty bands raised by HSE06's shift. Tauc's line is fitted where α is 30,000 to 200,000 per cm, and no gap is given where it ends well below the cells' lowest transitions. The index is at 633 nm, from ε∞ in a finite field, with that spectrum's dispersion.", "check_against_measurements": {"summary": "Against measurements on dense films and bulk glasses of oxides and oxynitrides, this method's mean error, and its root-mean-square error in a change, were: density 1% low and 5% (45 cases); Young's modulus 18% low and 21% (29 cases); index 1% high and 3% (34 cases); dielectric constant κ 3% low and 37% (76 cases); Tauc gap 13% low and 23% (31 cases, and 1 with no value). Over amorphous materials of all sorts, they were 1% high and 2% for 50 bond lengths, and 1% high and 13% for 53 coordination numbers. No formation energy or thermal conductivity was compared.", "properties": {"density": {"bar": "met", "least_change_taken_as_resolved": "12%"}, "Young's modulus": {"bar": "missed, with an error in a change of 21% (23% among films), against a bar of 11% and 64% for predicting no change", "least_change_taken_as_resolved": "26%"}, "refractive index": {"bar": "missed, with an error in a change of 4.1% among films, against a bar of 3.5% and 19% for predicting no change", "least_change_taken_as_resolved": "7%"}, "dielectric constant κ": {"bar": "missed, with an error in a change of 37% (45% among films), against a bar of 15% and 90% for predicting no change", "least_change_taken_as_resolved": "57%"}, "Tauc gap": {"bar": "missed, with an error in a change of 23%, against a bar of 9% and 39% for predicting no change", "least_change_taken_as_resolved": "26%"}, "mean bond length": {"bar": "missed, with an error in a change of 2.7% among films, against a bar of 2% and 22% for predicting no change", "least_change_taken_as_resolved": "4%"}, "mean coordination number": {"bar": "missed, with an error in a change of 13% (15% among films), against a bar of 10% and 69% for predicting no change", "least_change_taken_as_resolved": "17%"}}}, "density_g_per_cm3": {"mean": 7.179, "standard_error": 0.109, "cells": 6}, "youngs_modulus_gpa": {"mean": 123.814, "standard_error": 12.341, "cells": 4}, "refractive_index": {"mean": 1.929, "standard_error": 0.011, "cells": 4}, "static_dielectric_constant": {"mean": 14.215, "standard_error": 0.335, "cells": 4}, "tauc_gap_ev": {"mean": 5.684, "standard_error": 0.035, "cells": 4}, "mean_coordination": {"mean": 5.605, "standard_error": 0.055, "cells": 6}, "mean_bond_length_angstrom": {"mean": 2.0, "standard_error": 0.004, "cells": 6}, "formation_energy_ev_per_atom": {"mean": -3.463, "standard_error": 0.008, "cells": 6}, "reuss_lower_bound_on_youngs_modulus_gpa": 114.082, "neighbours": {"Al": {"O": {"number": 4.583, "median_distance_angstrom": 1.786}}, "Hf": {"O": {"number": 6.328, "median_distance_angstrom": 2.109}}, "O": {"Al": {"number": 0.14, "median_distance_angstrom": 1.786}, "Hf": {"number": 2.152, "median_distance_angstrom": 2.109}, "Si": {"number": 0.553, "median_distance_angstrom": 1.629}}, "Si": {"O": {"number": 4.037, "median_distance_angstrom": 1.629}}}, "spectrum": {"note": "Near and below the gap it includes the defect states that so fast a quench leaves.", "photon_energy_ev": [4.7, 5.2, 5.7, 6.2, 6.7, 7.2, 7.7, 8.2, 8.7], "epsilon_2": [0.0, 0.001, 0.035, 0.289, 0.988, 2.144, 3.188, 3.813, 4.053]}, "notes_on_the_results": {"remarks": ["Cell 2 gave no elastic constants. They came out unstable, which this method's noise can cause.", "Cell 5 gave no elastic constants. They came out unstable, which this method's noise can cause.", "HSE06's highest filled and lowest empty levels at Γ, which may be a defect's, lie 5.33, 5.69, 5.21, 5.33 eV apart in the cells. It puts the six levels on each side of the gap 1.15 eV further apart, on average, than r²SCAN does.", "Tauc's line is fitted to the cells' mean r²SCAN spectrum of independent electrons, raised by that much, where α is 30,000 to 200,000 cm⁻¹. α first reaches 10,000 cm⁻¹ at 5.85 eV and 100,000 cm⁻¹ at 6.55 eV.", "The cells' own indices are 1.925, 1.911, 1.961, 1.920, and those cells' mean density is 7.308 g/cm³."]}, "run_times": ["melt and quench on the learned potential PET-MAD-S 1.6 (with VASP's single points, to correct its pressure), 4 runs (98 to 101 atoms): 3,080 to 4,424 s each on 4 vCPUs (Intel Xeon).", "r²SCAN+rVV10 relaxation in VASP, 6 runs (98 to 101 atoms): 275 to 1,483 s each on 16 vCPUs (AMD EPYC, Intel Xeon).", "r²SCAN response to a field in VASP, 4 runs (98 to 101 atoms): 841 to 1,504 s each on 16 vCPUs (AMD EPYC, Intel Xeon).", "r²SCAN+rVV10 force constants in VASP, 4 runs (98 to 101 atoms): 546 to 656 s each on 16 vCPUs (AMD EPYC, Intel Xeon).", "r²SCAN+rVV10 elastic constants in VASP, 4 runs (98 to 101 atoms): 873 to 1,288 s each on 16 vCPUs (AMD EPYC, Intel Xeon).", "HSE06 levels in VASP, 4 runs (98 to 101 atoms): 173 to 236 s each on 16 vCPUs (AMD EPYC).", "r²SCAN optical spectrum in VASP, 4 runs (98 to 101 atoms): 525 to 817 s each on 16 vCPUs (AMD EPYC).", "r²SCAN+rVV10 elastic constants in VASP, with no result, 2 runs: 893 to 1,303 s each on 16 vCPUs (AMD EPYC).", "melt and quench on the learned potential PET-MAD-S 1.6, 2 runs (98 to 101 atoms): 4,738 to 5,020 s each on 4 vCPUs (Intel Xeon)."]}